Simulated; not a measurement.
{"material": "amorphous SiO₂/largely crystalline HfO₂ with an oxide layer of Y, at 3.6×10¹⁴ cations/cm²", "family": "thinner and thicker dipole layers between amorphous silica and largely crystalline hafnia", "design": {"dopant": "Y", "codopant": null, "share": 50, "cations": 4}, "added_cations_1e14_per_cm2": {"Y": 3.63}, "method": "Learned potentials made this structure. NEP89 quenched the two films, and PET-MAD relaxed them, and then, with every mass set to 25 u, melted the middle of the stack at 5000 K, held it at 3200 K for 4.5 ps, cooled it to 1400 K in 9 ps and then to 100 K, and relaxed it. r²SCAN at 500 eV (PAW, Γ point, dipole correction) then relaxed it for up to 12 steps, towards 0.12 eV/Å. Atoms tagged 0 stayed where the potentials put them, and those tagged 2 moved as one body. The undoped stacks' and crystalline oxides' values were calculated beforehand in the DFT code, with the same PAW files. A threshold shift is the vacuum step of a blank, which is the same stack with a layer of HfO₂, less this stack's. The blank's layer has as many cations as this one. What HSE06 adds to the blank is taken from a blank with eight. No cell was tested for whether bonds still join the silica to the hafnia.", "check_against_measurements": "At this dose the method failed its check. With La, Al and Y, mean shifts from the blank were 0.165 V off, where predicting no shift gives 0.166, though the three came out in the measured order. From the stack with no layer, which wasn't the check's zero, they were 0.05 V off. The measured values were interpolated or scaled from other doses, and the other elements and quantities are unchecked at this one. Measured with Y alone, in other stacks: −0.14 V for 0.1 nm of its oxide, and −0.22 V for 0.7 nm (Zheng et al., IEEE Transactions on Electron Devices, 2022).", "limits": "There is no silicon channel, gate metal or fixed charge, and the layer was put at the interface by hand. The potentials have no explicit long-range electrostatics. PET-MAD's energies favour large dipoles more than r²SCAN's do, so it probably exaggerates differences between layers. The slab's free faces can set its gap. The melt's height is fixed by an assumed volume for each oxide, which the added thickness mostly repeats.", "note": "This is one small glass. Its step scatters from glass to glass by 0.6 to 1.2 V, depending on the layer, so only the mean of many is a prediction. A state's shares are as the DFT code divides it among the atoms, and another division would give other shares.", "zero_of_the_shifts": "The blank only adds HfO₂ to HfO₂, which should shift nothing, yet its vacuum step lies 0.21 ± 0.05 V from that of the stack with no layer, for an unknown cause. So the zero of these shifts is unsure by about that much, and those from the blank were mostly more negative than the measured ones. This layer's mean shift is negative from the blank and positive from the stack with no layer, so the calculation doesn't show which way it moves a threshold.", "threshold_shift_of_all_cells_V": {"mean": -0.165, "standard_error": 0.071, "cells": 128, "mean_from_the_stack_with_no_layer": 0.048}, "r2SCAN": {"vacuum_step_hafnia_less_silica_eV": -2.402, "slab_gap_eV": 3.608, "highest_filled_state_shares": {"Si": 0.03, "O": 0.96, "Hf": 0.0, "Y": 0.01}, "lowest_empty_state_shares": {"Si": 0.01, "O": 0.37, "Hf": 0.61, "Y": 0.01}, "threshold_shift_V": 1.064, "largest_force_left_eV_per_angstrom": 0.115, "dopants": {"Y": {"effective_coordination_number": 4.9, "oxygen_bond_angstrom": 2.23, "share_of_its_oxygens_on_Si": 0.45, "share_of_its_oxygens_on_Hf": 0.6}}, "Si_O_Si_bridges": 43, "oxygens_on_one_Si": 11, "O_O_bonds": 0}, "structure_from_the_learned_potentials": {"cell_angstrom": [10.5, 10.5, 28.0], "elements": "Si O O O O Si Si O O O Si O Si O O Si Si O Si Si O O O O O O O Si O O Si O O O O O O O Si O Si Si O O Si O Si O O O O Si O O O O Si O O O Si O O Si O O Si O O Si Si Si O O O O Hf O O Hf Hf O O O O O Hf O O O O O Hf O O O Hf O O O O O O Hf O O Hf Hf Hf O O O O O Hf O O Hf Hf Hf O O Hf O O Hf O O O O Hf Hf O O Hf O Hf O Hf Hf O Hf Hf O Y O Y O Y O O O Y O", "tags": "1111101001001000110101010100110100111100100110101001001000011110010110111121112112111211121211222122111121221212211111122222212121221122221222221111111111", "positions_angstrom": [[8.996, 3.871, 12.228], [5.062, 9.702, 12.572], [1.797, 8.341, 11.247], [8.735, 2.68, 13.246], [7.876, 5.025, 12.708], [1.683, 9.349, 5.9], [9.035, 7.167, 9.431], [3.358, 4.165, 8.496], [4.925, 0.256, 5.658], [8.602, 8.726, 9.562], [9.61, 0.079, 6.084], [5.833, 0.377, 8.124], [4.897, 2.689, 10.883], [0.012, 7.313, 8.776], [5.95, 8.423, 5.328], [5.747, 9.278, 8.394], [7.864, 2.244, 9.945], [4.696, 4.204, 11.347], [7.364, 8.308, 6.172], [5.065, 0.593, 13.357], [2.105, 6.207, 7.743], [8.994, 7.402, 13.409], [8.967, 1.576, 5.906], [10.455, 4.608, 12.255], [4.511, 8.769, 7.449], [5.63, 8.886, 9.974], [7.072, 8.589, 7.756], [4.584, 9.181, 5.855], [7.394, 9.322, 11.819], [10.015, 9.6, 11.519], [1.116, 0.447, 8.205], [6.294, 2.518, 10.057], [8.209, 4.13, 6.596], [3.106, 8.949, 5.177], [4.355, 7.593, 11.899], [2.399, 5.942, 12.225], [8.367, 0.799, 10.458], [5.191, 1.81, 12.249], [8.014, 2.541, 6.828], [8.266, 6.064, 8.497], [5.822, 8.593, 11.636], [0.682, 6.831, 7.372], [0.907, 7.991, 6.293], [6.567, 7.097, 12.168], [4.144, 9.513, 17.808], [1.533, 2.036, 8.19], [8.528, 9.755, 10.788], [8.243, 2.182, 8.4], [1.545, 4.855, 10.108], [2.145, 10.183, 7.212], [6.48, 2.259, 6.421], [1.128, 9.817, 11.163], [10.131, 0.107, 7.642], [10.202, 5.732, 6.716], [6.317, 0.698, 14.381], [7.892, 6.78, 6.003], [8.597, 5.654, 6.947], [3.987, 2.076, 7.23], [8.492, 9.428, 5.765], [8.94, 6.586, 10.917], [1.497, 4.609, 11.725], [3.407, 6.678, 9.837], [8.713, 3.398, 10.698], [5.31, 1.259, 6.862], [0.48, 10.253, 5.206], [3.701, 2.087, 9.889], [3.064, 2.584, 8.428], [1.262, 10.402, 9.695], [1.632, 0.226, 12.348], [2.675, 5.5, 9.063], [2.938, 7.214, 11.293], [8.151, 6.624, 12.34], [5.554, 5.218, 17.133], [0.271, 2.685, 18.151], [1.995, 9.324, 21.009], [9.138, 9.12, 15.698], [2.724, 7.506, 15.759], [3.538, 0.053, 18.978], [8.994, 9.324, 21.008], [0.264, 9.391, 16.9], [2.009, 6.299, 18.655], [3.746, 8.998, 22.822], [2.719, 5.608, 16.819], [3.94, 6.696, 14.561], [9.47, 8.548, 18.199], [1.991, 1.351, 20.808], [1.98, 1.75, 13.674], [0.212, 5.636, 19.136], [3.758, 5.42, 19.246], [5.494, 4.072, 21.008], [7.416, 2.772, 18.799], [8.995, 4.076, 21.011], [5.493, 6.513, 18.721], [1.803, 2.974, 15.414], [3.744, 1.305, 22.762], [0.244, 6.557, 22.772], [3.746, 10.437, 21.291], [8.714, 5.643, 17.061], [7.245, 6.556, 22.767], [1.996, 4.076, 21.006], [1.538, 7.914, 17.661], [7.372, 0.278, 19.099], [3.675, 2.579, 18.038], [5.636, 1.636, 18.499], [0.247, 3.746, 22.821], [9.272, 0.666, 17.052], [5.494, 7.852, 22.398], [0.244, 10.439, 21.292], [7.396, 4.208, 17.375], [7.243, 3.746, 22.823], [0.278, 0.275, 19.238], [0.244, 9.0, 22.821], [8.992, 1.352, 20.811], [1.435, 0.616, 16.913], [4.063, 3.975, 16.365], [8.597, 3.099, 16.089], [2.117, 3.264, 12.37], [9.109, 1.556, 18.806], [0.012, 2.201, 16.042], [8.994, 7.852, 22.398], [8.996, 6.603, 20.814], [3.746, 6.556, 22.77], [5.494, 2.6, 22.397], [5.492, 1.351, 20.811], [0.244, 1.306, 22.764], [1.919, 1.502, 18.597], [7.243, 8.997, 22.822], [4.227, 8.049, 18.517], [5.492, 6.599, 20.814], [0.226, 0.973, 14.506], [8.995, 2.601, 22.397], [1.994, 7.853, 22.402], [5.495, 10.394, 17.454], [7.244, 5.373, 19.206], [0.245, 5.191, 21.299], [5.496, 9.322, 21.006], [3.746, 5.19, 21.296], [7.245, 1.305, 22.768], [8.88, 6.73, 18.65], [7.245, 5.188, 21.296], [1.993, 6.603, 20.817], [1.995, 2.601, 22.394], [7.246, 10.439, 21.294], [3.744, 3.747, 22.822], [10.02, 9.204, 13.802], [3.679, 0.925, 14.142], [7.602, 9.522, 17.164], [5.89, 2.716, 16.767], [6.974, 2.662, 14.502], [5.009, 3.969, 14.625], [3.567, 9.19, 16.359], [1.125, 8.507, 15.114], [4.903, 5.59, 12.972], [7.003, 7.718, 18.187]]}, "structure_after_r2SCAN": {"cell_angstrom": [10.5, 10.5, 28.0], "elements": "Si O O O O Si Si O O O Si O Si O O Si Si O Si Si O O O O O O O Si O O Si O O O O O O O Si O Si Si O O Si O Si O O O O Si O O O O Si O O O Si O O Si O O Si O O Si Si Si O O O O Hf O O Hf Hf O O O O O Hf O O O O O Hf O O O Hf O O O O O O Hf O O Hf Hf Hf O O O O O Hf O O Hf Hf Hf O O Hf O O Hf O O O O Hf Hf O O Hf O Hf O Hf Hf O Hf Hf O Y O Y O Y O O O Y O", "tags": "1111101001001000110101010100110100111100100110101001001000011110010110111121112112111211121211222122111121221212211111122222212121221122221222221111111111", "positions_angstrom": [[9.067, 3.924, 12.24], [5.157, 9.692, 12.716], [1.8, 8.33, 11.28], [8.914, 2.748, 13.301], [7.951, 5.074, 12.762], [1.683, 9.349, 5.9], [9.028, 7.186, 9.422], [3.358, 4.165, 8.496], [4.925, 0.256, 5.658], [8.628, 8.759, 9.564], [9.61, 0.079, 6.084], [5.833, 0.377, 8.124], [4.903, 2.703, 10.848], [0.012, 7.313, 8.776], [5.95, 8.423, 5.328], [5.747, 9.278, 8.394], [7.866, 2.277, 9.945], [4.711, 4.199, 11.387], [7.364, 8.308, 6.172], [5.162, 0.666, 13.354], [2.105, 6.207, 7.743], [9.071, 7.48, 13.42], [8.967, 1.576, 5.906], [10.499, 4.697, 12.237], [4.511, 8.769, 7.449], [5.628, 8.91, 9.99], [7.072, 8.589, 7.756], [4.584, 9.181, 5.855], [7.403, 9.336, 11.808], [10.021, 9.621, 11.541], [1.116, 0.447, 8.205], [6.3, 2.59, 10.015], [8.209, 4.13, 6.596], [3.106, 8.949, 5.177], [4.38, 7.626, 11.907], [2.457, 5.938, 12.244], [8.354, 0.835, 10.492], [5.161, 1.745, 12.134], [8.014, 2.541, 6.828], [8.266, 6.064, 8.497], [5.843, 8.626, 11.663], [0.682, 6.831, 7.372], [0.907, 7.991, 6.293], [6.608, 7.127, 12.213], [4.657, 9.772, 17.922], [1.533, 2.036, 8.19], [8.54, 9.784, 10.797], [8.243, 2.182, 8.4], [1.548, 4.883, 10.109], [2.145, 10.183, 7.212], [6.48, 2.259, 6.421], [1.13, 9.81, 11.162], [10.131, 0.107, 7.642], [10.202, 5.732, 6.716], [6.422, 0.931, 14.334], [7.892, 6.78, 6.003], [8.597, 5.654, 6.947], [3.987, 2.076, 7.23], [8.492, 9.428, 5.765], [8.933, 6.619, 10.92], [1.536, 4.625, 11.719], [3.415, 6.674, 9.845], [8.708, 3.421, 10.737], [5.31, 1.259, 6.862], [0.48, 10.253, 5.206], [3.699, 2.098, 9.881], [3.064, 2.584, 8.428], [1.277, 10.41, 9.705], [1.61, 0.173, 12.404], [2.675, 5.5, 9.063], [2.969, 7.216, 11.302], [8.204, 6.684, 12.37], [6.164, 5.557, 17.254], [0.704, 2.908, 18.191], [2.561, 9.654, 21.183], [9.502, 9.252, 15.761], [3.175, 7.728, 15.845], [4.059, 0.341, 19.08], [9.56, 9.654, 21.181], [0.72, 9.624, 16.847], [2.594, 6.691, 18.82], [4.312, 9.328, 22.996], [3.246, 5.897, 17.02], [4.247, 6.761, 14.634], [10.028, 8.794, 18.268], [2.557, 1.681, 20.981], [2.073, 1.758, 13.646], [0.813, 5.986, 19.316], [4.33, 5.726, 19.409], [6.06, 4.402, 21.182], [7.961, 3.029, 18.924], [9.561, 4.406, 21.185], [6.062, 6.802, 18.907], [1.841, 3.122, 15.185], [4.31, 1.635, 22.936], [0.809, 6.887, 22.946], [4.312, 10.766, 21.465], [9.327, 5.863, 17.256], [7.811, 6.886, 22.941], [2.562, 4.405, 21.18], [2.061, 8.229, 17.735], [7.874, 0.552, 19.288], [4.146, 2.882, 18.151], [6.165, 1.884, 18.659], [0.813, 4.076, 22.995], [9.72, 0.816, 17.225], [6.06, 8.181, 22.572], [0.81, 10.768, 21.466], [7.966, 4.471, 17.503], [7.809, 4.076, 22.997], [0.814, 0.602, 19.439], [0.81, 9.329, 22.995], [9.558, 1.682, 20.985], [1.924, 0.822, 17.042], [4.672, 4.343, 16.61], [8.964, 3.305, 16.148], [2.112, 3.234, 12.286], [9.63, 1.767, 18.965], [0.315, 2.354, 16.097], [9.56, 8.182, 22.572], [9.562, 6.933, 20.987], [4.312, 6.885, 22.944], [6.06, 2.93, 22.571], [6.058, 1.681, 20.985], [0.81, 1.635, 22.938], [2.398, 1.758, 18.676], [7.809, 9.327, 22.996], [4.75, 8.331, 18.696], [6.058, 6.929, 20.988], [0.478, 0.89, 14.732], [9.561, 2.93, 22.571], [2.56, 8.183, 22.575], [6.021, 10.655, 17.594], [7.799, 5.642, 19.376], [0.811, 5.52, 21.472], [6.062, 9.652, 21.179], [4.311, 5.519, 21.47], [7.811, 1.634, 22.942], [9.464, 6.994, 18.816], [7.811, 5.518, 21.47], [2.559, 6.933, 20.99], [2.561, 2.93, 22.567], [7.812, 10.768, 21.468], [4.31, 4.076, 22.995], [10.318, 9.168, 13.834], [3.773, 0.983, 14.149], [8.112, 9.726, 17.316], [6.377, 3.007, 16.954], [7.226, 2.811, 14.639], [5.343, 4.131, 14.776], [4.138, 9.362, 16.464], [1.521, 8.617, 15.17], [5.019, 5.612, 12.969], [7.574, 7.988, 18.424]]}, "run_times": ["melt and quench of 2 cells with the learned potential PET-MAD, 64 runs (154 atoms): 2,004 to 4,438 s each on 4 vCPUs (AMD EPYC, Intel Xeon).", "r²SCAN relaxation, 128 runs (154 atoms): 98 to 738 s each on 16 vCPUs (AMD EPYC, Intel Xeon).", "HSE06 single point, 4 runs (154 atoms): 364 to 607 s each on 16 vCPUs (AMD EPYC)."]}